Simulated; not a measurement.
{"formula": "YFeC", "space_group": "Imma", "property": "optical response and colour of a metal", "method": {"name": "r²SCAN", "program": "dft", "known_error": "In our tests on 21 metals, its reflectance near 633 nm missed the measured one by 4 percentage points in the median, but by 19 to 28 in copper, TiN and AuAl₂, and in an earlier test by 38 in VN."}, "notes": ["The spectrum is that of independent particles, without local fields or spin–orbit coupling. The free electrons' damping isn't calculated, but taken as 0.1 eV. The transitions between bands are smeared by 0.1 eV, and their lifetimes, which would smooth peaks and dips, are left out.", "A reflectance is a flat surface's at normal incidence, and the colour is that of its mirror reflection in daylight. They and ε are means over polarisations. The film is free-standing and has that mean ε, and the sunlight is AM1.5G. The sphere is far smaller than the wavelength, and a value for a range is a mean over photon energy.", "These are the figures of the magnetic order that is given, and can change much with that order. The plasma energy and colour can be far off if the moments are false.", "The remaining notes are on the crystal's structure and ground state.", "r²SCAN puts the magnetic metals Cr, Fe and Co too low in energy beside many of their compounds, so one that has been made can seem unstable, most of all where that element is among its competing phases.", "r²SCAN can give a metal moments that are too large, or that the real one lacks, and can choose the wrong order."], "caution": "Some of these results are doubtful; see the notes after them.", "values": {"unscreened_plasma_energy_of_free_electrons_eV": null, "polarisation_of_plasmon_and_onset": "none, as they are those of the mean ε", "lowest_plasmon_eV": null, "interband_onset_eV": null, "reflectance_percent": {"450 nm": 42, "550 nm": 40, "633 nm": 43, "650 nm": 45}, "permittivity_at_633_nm": {"ε1": 2.5, "ε2": 13}, "interband_ε2": {"0.5 eV": 28, "0.75 eV": 26, "1 eV": 24, "1.25 eV": 21, "1.5 eV": 21, "2 eV": 13, "3 eV": 10, "5 eV": 7.6}, "colour_CIELAB": {"L*": 70, "a*": 3, "b*": 0, "C*": 3}, "sunlight_absorbed_by_an_opaque_piece_percent": 53, "daylight_through_a_10_nm_film_percent": 36, "width_of_hyperbolic_range_eV": 0.0, "absorption_of_a_small_sphere_in_water_um2_per_um3": {"400 to 700 nm": 17, "700 to 1350 nm": 5.8}, "mean_interband_ε2_from_800_to_2500_nm": 24}, "structure": {"cell": {"a": 3.759, "b": 5.005, "c": 10.114}, "sites": [["Y", "4e", 0, 0.25, 0.1033], ["Fe", "4e", 0, 0.25, 0.6706], ["C", "4e", 0, 0.25, 0.8589]], "relaxed_in": "r²SCAN", "starting_structure": "a calculated one from the Alexandria database"}, "ground_state": {"method": "r²SCAN", "program": "dft", "energy_above_hull_meV_per_atom": 124, "magnetic_order": "antiferromagnetic"}, "notes_on_the_results": {"notes": ["In this method it is a semimetal, whose few free carriers depend on how the Fermi level is smeared. Their plasma energy comes out about 1.1 eV (1.3 along a, 1.2 along b and 1.0 along c), which is too rough to count as a value, and the plasmon gets none either.", "The mean ε₂ of the transitions between bands is already over 1 at 0.3 eV, the lowest energy that is looked at, so no onset is given.", "At 633 nm, depending on the polarisation, it reflects 46% along a, 39% along b and 44% along c, a contrast of 8 points by the unrounded values.", "The absorption of a small sphere of it in water has no strong, clear peak between 0.5 and 5 eV, but rises to 47 μm² per μm³ by 5 eV. The sphere's plasmon needs ε₁ near −3.5 and a small ε₂.", "From 4.84 eV to 7.84 eV, ε₁ is negative for one polarisation and positive for another, and that is the widest of several such stretches. But to count as hyperbolic it has to be larger in size than ε₂ in both, and no such range is 0.05 eV wide. Within that stretch it comes nearest at 5.86 eV, where ε is −1.6 + 5.8i along a, 1.4 + 5.3i along b and 0.44 + 7.9i along c.", "The remaining notes are on the crystal's structure and ground state.", "Another structure of this formula, one built by analogy with a form of YCoC, in space group P4_2/mmc, lies 92 meV per atom below the crystal."]}, "run_times": {"this_property": ["r²SCAN single point with independent-particle optics (6 atoms, 960 k-points, 480-point k-mesh for the optics, 82 bands, k·p interpolation between the k-points, spin-polarised): 2.5 min on 4 vCPUs (AMD EPYC)."]}}